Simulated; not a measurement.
{"formula": "Hg2ZnSe3", "space_group": "Cc", "property": "lattice thermal conductivity", "of": {"temperature_K": 600}, "method": {"name": "the phonons' Boltzmann equation with three-phonon, four-phonon and isotope scattering but none by electrons, and wave-like tunnelling between branches, on forces from r²SCAN+rVV10", "program": "The DFT code, phono3py 4.13 and FourPhonon 1.3, with our own scripts for the force constants", "known_error": "In our tests near 300 K, some in PBEsol, crystals that were too anharmonic for this method or had imaginary modes came out at 0.3 to 4 times the measured value."}, "notes": ["Hg and Zn are ordered here on sites with like surroundings, over which a real sample may mix them at random. The conductivity is the ordered model's. Scattering by disorder is left out, so the disordered alloy's may be several times lower, above all where it mixes unlike masses.", "An element's sites are numbered in the order in which the structure lists them.", "The supercells' electrons are smeared by 0.2 eV, which weakens any anomaly that comes from the Fermi surface.", "Wavevectors q are in the reciprocal axes of the conventional cell.", "The values leave out spin–orbit coupling."], "caution": "Some of these results are doubtful; see the notes after them.", "values": {"conductivity_W_per_m_K": null}, "structure": {"cell": {"a": 7.29, "b": 12.711, "c": 7.276, "beta": 109.05}, "sites": [["Hg", "4a", 0, 0.0847, 0], ["Hg", "4a", 0.0058, 0.2569, 0.5009], ["Zn", "4a", 0.0007, 0.4203, -0.0008], ["Se", "4a", 0.1147, 0.4287, 0.3566], ["Se", "4a", 0.1213, 0.2623, 0.8863], ["Se", "4a", 0.1468, 0.0852, 0.3861]], "relaxed_in": "r²SCAN+rVV10", "starting_structure": "a calculated one from the Alexandria database"}, "ground_state": {"method": "r²SCAN+rVV10", "program": "dft", "energy_above_hull_meV_per_atom": 23, "magnetic_order": "none"}, "notes_on_the_results": {"notes": ["The conductivity isn't settled, since in displacements as large as thermal motion's at 600 K the cubic forces are 35.6% of the harmonic ones, and we trust force constants of the lattice at rest only up to 30%. The fitted force constants give no imaginary phonon.", "Its phonons' widths are on average 24.0% of their frequencies, counting none as over 100%, where we trust this perturbation theory only up to 8%. Without four-phonon scattering, whose calculated rates are unsure once they are so high, the mean width would be 9.1%. The solution itself came to 0.28 W/(m K), as a mean over directions. That and the figures below may be far off, and count as no values. In our tests, crystals that were too anharmonic mostly came out at 0.4 to 0.9 times their measured conductivities, but CuI at 4 times. The force constants were fitted to the forces in 142 randomly displaced supercells, without the long-range forces of Born charges, which need a gap.", "By direction, the solution came to 0.27 W/(m K) along a, 0.26 along b and 0.32 along c.", "In r²SCAN+rVV10 the crystal has no gap, or one of under 0.1 eV. Heat that electrons carry, which is most of a good metal's, is left out, and so is their scattering of phonons. In our test, InAs, InSb and black phosphorus, whose calculated gaps are under 0.1 eV, came within 13% of their measured conductivities. Cu, TiC and θ-TaN came within 15% of the lattice's part in published calculations that have that scattering, but W was 4 times as high. Al was about 2 to 3.5 times as high as published even without it. TiN, HfN, TaC and NbC, which were checked for their high values, were 4 to 9 times as high as published lattice parts.", "The heat capacity is 1.55 MJ/(m³ K). In displacements as large as classical thermal motion's, the cubic forces are 36% of the harmonic ones. The strongest bonds set that figure, which says little of a loosely held atom. Over all the modes, most of which carry little heat, the phonons' widths are on average 24.0% of their frequencies, and would be 9.1% without four-phonon scattering. Four-phonon collisions make 54% of the scattering of those that carry the heat.", "Half of the heat is carried by phonons below 37 cm⁻¹, and nine tenths below 88, in a spectrum that reaches 216. Half is carried by free paths of over 1.8 nm, in modes that hold 1.0% of the heat capacity. Half is carried by phonons that are faster than 1.4 km/s, and half by those that live longer than 1.0 ps. These medians follow whichever modes still carry the heat, so more scattering can raise them.", "By frequency, in steps of 10 cm⁻¹ from zero, the shares of the heat are 19, 23, 5, 5, 4, 6, 9, 13, 9 and 4%, with 5% above 100. By branch, counted from the lowest at each wavevector, the first 6 carry 26, 15, 2, 1, 1 and 2%, and the other 30 together 55%.", "These are the 8 modes with the largest shares of the heat on this mesh of 810 wavevectors, each with its number of equivalent wavevectors, its frequency, speed and lifetime, and their joint share: branch 2 at q = (0, 0, 1/9), ×2, 7 cm⁻¹, 1.4 km/s, 30 ps, 3.3%; branch 1 at q = (0, 1/5, 1/9), ×4, 10 cm⁻¹, 1.6 km/s, 12 ps, 3.0%; branch 1 at q = (0, 0, 1/9), ×2, 7 cm⁻¹, 1.4 km/s, 26 ps, 3.0%; branch 1 at q = (1/9, 1/5, 0), ×4, 10 cm⁻¹, 1.6 km/s, 11 ps, 2.8%; branch 1 at q = (0, 1/5, 0), ×2, 6 cm⁻¹, 1.1 km/s, 37 ps, 2.6%; branch 1 at q = (1/9, 0, 0), ×2, 7 cm⁻¹, 1.3 km/s, 23 ps, 2.4%; branch 1 at q = (1/9, 0, −1/9), ×2, 10 cm⁻¹, 1.6 km/s, 15 ps, 2.3%; branch 2 at q = (0, 1/5, 1/9), ×4, 12 cm⁻¹, 1.4 km/s, 9.6 ps, 1.9%. The modes nearest Γ also stand for the longer waves that the mesh misses, so their shares, and those of the lowest frequencies, depend on the mesh. The four-phonon rates are sampled at random, so the lifetime and share of a mode that is scattered mostly that way can be far off.", "It would be 77% higher without four-phonon scattering, the same with one isotope of each element, and the same by relaxation times, which treat every collision as resisting the flow. Tunnelling between modes gives 66% of it, or 0.19 W/(m K), which is left out of the shares of the heat above. Our own correction for the longest sound waves, which phono3py's mesh samples poorly, gives 4% of the conductivity. In grains of 100 nm, whose walls scatter every phonon, it is 0.28 W/(m K), or 100% as much. That includes 0.19 W/(m K) of tunnelling, which was calculated again with the walls' scattering added to the modes' widths. Of the heat in those grains, tunnelling aside, half is carried below 46 cm⁻¹ and nine tenths below 90, and the lowest three branches carry 38%. With tunnelling, the conductivity within such a grain is 0.27 W/(m K) along a, 0.26 along b and 0.31 along c. Tunnelling isn't calculated again for the mean values without four-phonon scattering and with one isotope of each element, but is held at 0.19 W/(m K).", "By the fitted force constants, the lowest optical mode at Γ is 19 cm⁻¹, with 81% of its kinetic energy on Hg (41% on Hg2 and 40% on Hg1) and 18% on Se; and the lowest mode of the waves that double the cell, at q = (1/2, 1/2, 1/2), is 16 cm⁻¹, with 83% of its kinetic energy on Hg (56% on Hg1 and 27% on Hg2) and 16% on Se. Under 40 cm⁻¹ the fit can be off by tens of cm⁻¹, and can hide a weak instability. A mode can be low because its atoms are heavy, so these shares needn't show which atom is held most loosely.", "At 600 K its phonons are strongly damped. Heat then also shifts their frequencies, which is left out, and can change the value by a third or more.", "A separate calculation of its harmonic spectrum, by frozen waves, found no imaginary mode at its own wavevectors.", "The remaining notes are on the crystal's structure and ground state.", "The ground state's bands, in r²SCAN+rVV10, touch or overlap only slightly, and that functional can close a real gap."]}, "run_times": {"this_property": ["Drawing of randomly displaced supercells: 2 s on 4 vCPUs (AMD EPYC).", "r²SCAN+rVV10 single point, 136 runs: from 47 s (36 atoms, 16 k-points) to 14 min (60 atoms, 16 k-points) on 4 vCPUs, summing to 6.1 h.", "r²SCAN+rVV10 single point, 4 runs: from 77 s (36 atoms, 60 k-points) to 2.0 min (60 atoms, 24 k-points) on 16 vCPUs, summing to 6.0 min.", "r²SCAN+rVV10 single point, 6 runs: from 4 s (36 atoms, 60 k-points) to 5 s (60 atoms, 36 k-points) on one H100 GPU, summing to 28 s.", "phono3py and FourPhonon, phonon Boltzmann transport with three-phonon scattering and randomly sampled four-phonon processes, after a fit of force constants to given forces (12 atoms, 810 three-phonon q-points): 11 min on 16 vCPUs (Intel Xeon).", "Together these used 29 vCPU-hours and 28 s of an H100."]}}